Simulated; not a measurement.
{"formula": "Cd2BeO3", "space_group": "Cmc2_1", "property": "spin–orbit splittings at the band edges", "method": {"name": "r²SCAN with spin–orbit coupling", "program": "dft", "known_error": "In our tests on 11 semiconductors with no atom heavier than tellurium, r²SCAN's split-off energies were typically 5% under the measured ones (in Carrier and Wei, arXiv:cond-mat/0403409), while its gaps are usually too narrow, and its spin splittings have had only one test against measurement (Sakano et al., arXiv:1205.3005)."}, "notes": ["The bands, and so the gap, were made self-consistent with spin–orbit coupling, with no atom moved.", "Coordinates of k are in the reciprocal axes of the conventional cell.", "The remaining notes are on the crystal's structure and ground state.", "The gap of an oxide of Zn, Cd, In or tetravalent Sn in r²SCAN is often half the real one."], "values": {"r²SCAN_gap_without_the_coupling_eV": 1.18, "r²SCAN_gap_with_the_coupling_eV": 1.18, "valence_top_at": "near k = (0, 0, 0.48)", "conduction_bottom_at": "Γ", "valence_spin_splitting_meV": 0, "conduction_spin_splitting_meV": 0, "conduction_spin_splitting_coefficient_α_eV_Å": "under 0.05"}, "structure": {"cell": {"a": 10.066, "b": 5.78, "c": 4.972}, "sites": [["Cd", "8b", 0.1554, 0.186, 0], ["Be", "4a", 0, 0.3484, 0.4795], ["O", "4a", 0, 0.4127, 0.1562], ["O", "8b", 0.1367, 0.1936, 0.5453]], "relaxed_in": "r²SCAN", "starting_structure": "a calculated one from the Alexandria database"}, "ground_state": {"method": "r²SCAN", "program": "dft", "energy_above_hull_meV_per_atom": 82, "magnetic_order": "none"}, "notes_on_the_results": {"notes": ["Without the coupling, neither edge is a threefold level that lies clear of the other bands, so no split-off energy is given.", "Spins at the valence edge: the band's two branches lie within 1 meV of each other. The edge lies 0.026 Å⁻¹ from the zone-boundary point k = (0, 0, 0.5), where time reversal makes them meet, and 4.8 meV higher than the band there. That is more than the splitting, so the edge has been moved by something else, and no linear coefficient describes it.", "Spins at the conduction edge: the band's two branches lie within 1 meV of each other. Near Γ they have no splitting that is linear in k, or one with a coefficient under 0.05 eV Å."]}, "run_times": {"this_property": ["r²SCAN+SOC single point with band energies (12 atoms, 72 k-points, with a search for the band edges over many further k-points): 24 s on 16 vCPUs (AMD EPYC)."]}}